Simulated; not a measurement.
{"formula": "ErNiSb", "space_group": "F-43m", "property": "phonon spectrum", "method": {"name": "harmonic phonons by finite displacements in r²SCAN", "program": "Our DFT code for the forces and phonopy 4.13 for the interpolation, with our own scripts for the force constants and sums", "known_error": "In our tests of r²SCAN on insulators without moments, the highest optical frequency at Γ, without any longitudinal shift, was typically 1.3% from the measured one (91 crystals) and the entropy at 298 K 1.2% (62), with nine in ten within about 6 and 4%, but one soft polar mode was 30% too low."}, "notes": ["The force constants are from frozen waves at 8 distinct wavevectors, on a superlattice that is at least 17 Å across.", "The LO–TO splitting is from Born charges and ε∞ found by perturbation theory in our DFT code with r²SCAN.", "The optical frequencies at Γ are without the shift of the longitudinal modes.", "The sums over the modes are given whether or not the crystal survives to each temperature, and leave out anharmonicity and thermal expansion.", "The sums also lack the part of the 4f electrons that are held in the core.", "An instability between the calculated wavevectors could be missed, as could a weak one to a uniform strain.", "The Debye temperature is that of a Debye spectrum with the same mean frequency, and can lie far from the usual one, which rests on the sound waves.", "The dispersion's lines are in the reciprocal axes of the conventional cell, and run from Γ up to the wave that doubles the primitive cell. A point with * is interpolated, which is least sure for the lowest branches, and can make a real mode imaginary. At ζ = 0 the longitudinal modes have their shift for that direction.", "Our tests of these vibrations against measurement had no crystal with a partly filled 4f shell in the core.", "The values leave out spin–orbit coupling.", "The remaining notes are on the crystal's structure and ground state.", "Er is calculated as trivalent, with its 4f electrons held in the core, so their moment and levels are left out. Its PAW file is pslibrary's, regenerated with an added f projector that was set by agreement with VASP.", "The ground state's values with spin–orbit coupling are our DFT code's without it, plus the changes that VASP finds in r²SCAN, since our DFT code can't add it with our PAW files that hold 4f electrons in the core."], "caution": "The crystal's structure or ground state is in some doubt; see the notes after the results.", "structure": {"cell": {"a": 6.268}, "sites": [["Er", "4a", 0, 0, 0], ["Ni", "4c", 0.25, 0.25, 0.25], ["Sb", "4b", 0.5, 0.5, 0.5]], "relaxed_in": "r²SCAN", "starting_structure": "a measured one from the Crystallography Open Database"}, "values": {"has_imaginary_modes": false, "highest_frequency_cm-1": 195, "optical_frequencies_at_gamma_cm-1": [162, 162, 162, 180, 180, 180], "highest_longitudinal_frequency_at_gamma_cm-1": 194, "frequencies_at_zone_boundary_cm-1": {"X": [84, 87, 87, 147, 147, 179, 180, 180, 182], "L": [97, 97, 136, 136, 136, 159, 178, 179, 179]}, "dispersion_cm-1": {"(ζ, 0, 0)": {"ζ = 0": [0, 0, 0, 162, 162, 163, 180, 180, 194], "ζ = 1/4*": [31, 31, 62, 156, 161, 161, 180, 180, 195], "ζ = 1/2": [59, 59, 109, 139, 157, 157, 180, 180, 195], "ζ = 3/4*": [79, 79, 98, 151, 151, 160, 180, 180, 191], "ζ = 1": [84, 87, 87, 147, 147, 179, 180, 180, 182]}, "(ζ, ζ, 0)": {"ζ = 0": [0, 0, 0, 162, 162, 163, 180, 180, 194], "ζ = 1/4*": [44, 54, 80, 154, 154, 162, 179, 180, 195], "ζ = 1/2": [76, 96, 125, 136, 145, 162, 174, 178, 189], "ζ = 3/4*": [84, 98, 103, 139, 156, 168, 176, 178, 184], "ζ = 1": [84, 87, 87, 147, 147, 179, 180, 180, 182]}, "(ζ, ζ, ζ)": {"ζ = 0": [0, 0, 0, 162, 162, 163, 180, 180, 194], "ζ = 1/8*": [32, 32, 50, 160, 160, 161, 180, 180, 195], "ζ = 1/4": [61, 61, 94, 153, 153, 156, 179, 179, 194], "ζ = 3/8*": [85, 85, 126, 143, 143, 153, 179, 179, 187], "ζ = 1/2": [97, 97, 136, 136, 136, 159, 178, 179, 179]}}, "density_of_states": {"bin_width_cm-1": 10, "percent_of_modes": [0, 0, 0, 0, 1, 1, 2, 3, 9, 7, 3, 5, 2, 4, 9, 13, 6, 21, 10, 3]}, "mean_frequency_cm-1": 141, "mean_frequency_by_element_cm-1": {"Er": 118, "Ni": 165, "Sb": 141}, "debye_temperature_of_the_mean_frequency_K": 271, "widest_gap_cm-1": 0, "zero_point_energy_meV_per_atom": 26.2, "vibrational_free_energy_meV_per_atom": {"50 K": 26, "100 K": 22, "200 K": 0, "298 K": -32, "600 K": -175, "1000 K": -425}, "vibrational_entropy_J_per_K_mol_atoms": {"50 K": 3.5, "100 K": 12.6, "200 K": 27.0, "298 K": 36.3, "600 K": 53.4, "1000 K": 66.0}, "isochoric_heat_capacity_J_per_K_mol_atoms": {"50 K": 8.2, "100 K": 17.7, "200 K": 22.8, "298 K": 23.9, "600 K": 24.7, "1000 K": 24.9}, "isochoric_specific_heat_at_298_K_J_per_g_K": 0.206, "mean_on_site_force_constant_N_per_m": {"Er": 152, "Ni": 97, "Sb": 151}, "rms_displacement_along_one_axis_at_298_K_Å": {"Er": 0.069, "Ni": 0.08, "Sb": 0.068}, "rms_displacement_along_one_axis_at_0_K_Å": {"Er": 0.031, "Ni": 0.043, "Sb": 0.033}}, "ground_state": {"method": "r²SCAN", "program": "our DFT code", "energy_above_hull_meV_per_atom": 0, "magnetic_order_without_4f_moments": "none"}, "notes_on_the_results": {"notes": ["The zone's boundary is listed only where a wave doubles the cell. The softest mode there has 66% of its kinetic energy on Er and 34% on Sb, and moves the atoms mostly along the wavevector. Er moves furthest.", "The spectrum has no gap wider than 6 cm⁻¹.", "The remaining notes are on the crystal's structure and ground state.", "Without spin–orbit coupling, a narrow gap in r²SCAN of a compound of Sb, Te, Hg or Tl can be too wide as well as too narrow."]}, "run_times": {"this_property": ["Our DFT code, r²SCAN single point, 3 runs (3 atoms, 1,024 k-points): 9 to 56 s each on 4 vCPUs (AMD EPYC), summing to 99 s.", "Our DFT code, r²SCAN single point, 21 runs: from 14 s (6 atoms, 512 k-points) to 43 s (12 atoms, 256 k-points) on 16 vCPUs (AMD EPYC), summing to 12 min.", "Our DFT code, r²SCAN DFPT permittivity and Born charges with their ground state (3 atoms, 7×7×7 k-mesh, 10×10×10 non-uniform k-mesh for the field's response in a reduced basis): 77 s on 4 vCPUs (AMD EPYC).", "phonopy, phonon spectrum and thermal properties from given force constants (3 atoms): 2 s on 4 vCPUs (AMD EPYC).", "phonopy, phonon density of states from given force constants (3 atoms): 3 s on 4 vCPUs (AMD EPYC).", "phonopy, phonon dispersion from given force constants (3 atoms): 2 s on 4 vCPUs (AMD EPYC).", "Together these used 3.3 vCPU-hours."]}}